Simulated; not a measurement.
{"step": "CH3CH* → CH2CH* + H*", "face": "Pt(111)", "about": "Part of a network of reactions for the thermal atomic layer deposition of Pt on itself. The slab was cut from the crystal at rev-vdW-DF2's lattice (a = 3.954 Å), and is 6.8 Å thick, with its lowest 50% of atoms held. In rev-vdW-DF2's tests of this slab with Cl, CO and an adatom, a finer k-mesh than the energies' moved an energy of adsorption by up to 0.02 eV (1.5%), a wider cell (where the site was the same) by 0.03 eV (1.7%), and more held layers by 0.04 eV (2.7%), where the percentages are of those energies' mean size.", "method": "Plane-wave PAW DFT in our DFT code. rev-vdW-DF2 made the structures and vibrations, from starts that learned potentials proposed, and r²SCAN+rVV10, optB88-vdW and RPBE are single points on those structures. optB88-vdW is close kin to rev-vdW-DF2, so their agreement shows little, and RPBE has no dispersion, so it binds large fragments too weakly. A star marks what is adsorbed. Each fragment is alone in its cell on a clean face, where a film that grows is crowded and rough. Energies are electronic, with no zero-point energy unless they say so. The slab is Pt76, with its lowest 38 atoms held, in a cell of 1.29 nm² by 25 Å, with a dipole correction. Its k-mesh is 2×2 shifted for structures and 3×3 shifted for energies, which are extrapolated from a Gaussian smearing of 0.2 eV. Each energy had a search for lower electronic states. rev-vdW-DF2's also tested for a magnet, and the other methods have spin only where it found one. Wavenumbers are with the slab held still, so by the reduced mass the stretch of a bond to one of its atoms is too low, by up to about half where that atom is much the lighter. Reactants and products are each at their lowest found, and apart, from runs that aren't among those timed here. Atoms count as bonded within 1.22 times the sum of their covalent radii plus 0.1 Å, and hollows of different stacking aren't told apart.", "search": "The learned potential PET-MAD began 18 scans and 40 guesses with the bonds half made, and refined the lowest, which it also tried at 24 other places. Another learned potential climbed from 32 copies of the lowest tops. DFT tried 1 of the lowest paths, and a lower one may exist. Moves between sites and conformers are taken to be faster than the step. One calculator jumped between all these structures, which is the likely cause of any warning on its trajectory's energy.", "known_errors": ["Against 15 barriers of small molecules on Ru, Rh, Ir and NiAl, derived from measurements (three are those of functionals that match molecular beams, one of them RPBE), the mean absolute error was 0.41 eV (46% of the mean size) in rev-vdW-DF2, 0.50 (55%) in r²SCAN+rVV10, 0.35 (39%) in optB88-vdW and 0.16 (18%) in RPBE. On average rev-vdW-DF2 put the 7 from the gas 0.56 eV (77%) too low, the 5 splittings on the surface 0.29 eV (31%) too low and the 3 recombinations 0.28 eV (22%) too high. In rev-vdW-DF2, 29 differences between them of over 0.2 eV (0.87 on average) were 58% off, and 86% had the right sign. So rev-vdW-DF2 missed our pass mark (0.2 eV and 25%, with differences under 50% off and 85% right in sign). RPBE met it. Trends between faces are barely tested. No measured case had a halogen, a precursor or a large ligand, or was on Mo or a silicide.", "A random 162 steps were searched again on PET-MAD alone, about three times as hard and from another seed. In rev-vdW-DF2 its top was over 0.1 eV lower (about 14% of a typical barrier) in 24, and that much higher in 11. Only 10 of the lower ones were converged saddles that lead to the products, and those were at most 0.5 eV lower.", "As a test of the program alone, VASP made r²SCAN+rVV10 single points on the same structures for 1099 steps of smaller fragments without spin. Its barriers differed from our DFT code's by a mean 0.004 eV (0.6% of their mean size), and by at most 0.03."], "outcome": "The top is a saddle that was converged on DFT's forces, with a negative curvature along its mode. DFT relaxations from its two sides gave the structures before and after it. Those could stop at 0.05 eV/Å, so either may be a shelf and no true minimum.", "top_above_the_reactants_eV": {"rev-vdW-DF2": 0.56, "r²SCAN+rVV10": 0.5, "optB88-vdW": 0.68, "RPBE": 0.74, "range": "0.24 eV, 39% of their mean size (0.18 eV without RPBE)"}, "reaction_energy_eV": {"rev-vdW-DF2": -0.23, "r²SCAN+rVV10": -0.36, "optB88-vdW": -0.12, "RPBE": -0.04, "range": "0.32 eV, 171% of their mean size (0.24 eV without RPBE)", "signs": "agree"}, "rates": {"about": "By transition-state theory, at kT/h over the highest in free energy of the top and the two sides, with no tunnelling, diffusion or count of equivalent paths. Where two fragments meet, a constant is per site, and is to be multiplied by both coverages. The adsorbate's atoms vibrate harmonically on a rigid slab, with imaginary modes and those under 50 cm⁻¹ raised to that, which understates the entropy of what is loosely bound.", "°C": [200, 300, 400], "forward": {"rev-vdW-DF2_zero_point_change_to_the_top_eV": -0.13, "rev-vdW-DF2_prefactor_over_the_top_at_300_°C_per_s": "3.9e+12", "log10_rate_constant_per_s": {"rev-vdW-DF2": [7.9, 8.7, 9.4], "r²SCAN+rVV10": [8.6, 9.3, 9.8], "optB88-vdW": [6.6, 7.7, 8.5], "RPBE": [6.0, 7.2, 8.1], "range": [2.6, 2.1, 1.7], "range_without_RPBE": [2.0, 1.6, 1.3]}}, "backward": {"rev-vdW-DF2_zero_point_change_to_the_top_eV": 0.02, "rev-vdW-DF2_prefactor_over_the_top_at_300_°C_per_s": "1.9e+13", "log10_rate_constant_per_s": {"rev-vdW-DF2": [4.4, 6.0, 7.1], "r²SCAN+rVV10": [3.8, 5.5, 6.7], "optB88-vdW": [4.4, 6.0, 7.1], "RPBE": [4.7, 6.3, 7.3], "range": [0.9, 0.8, 0.6], "range_without_RPBE": [0.6, 0.5, 0.4]}}}, "in_rev-vdW-DF2": {"apart": {"CH3CH*": "C to 2 Pt", "CH2CH*": "C to 2 Pt; C to 1 Pt", "H*": "H to 3 Pt"}, "along_the_path": {"before": {"eV_against_the_top_on_the_structures_mesh": -0.57, "parting_C3–H5_Å": 1.11, "bonded": "C to 2 Pt"}, "top": {"eV_against_the_top_on_the_structures_mesh": 0.0, "parting_C3–H5_Å": 1.54, "bonded": "C to 2 Pt; C to 1 Pt; H to 1 Pt"}, "after": {"eV_against_the_top_on_the_structures_mesh": -0.62, "parting_C3–H5_Å": 2.82, "bonded": "C to 2 Pt; C to 1 Pt; H to 3 Pt"}}, "at_the_top": {"bonds_to_the_slab_Å": {"C1–Pt(s)": [2.04, 2.05], "C3–Pt(s)": [2.25], "H5–Pt(s)": [1.6]}, "own_bonds_Å": {"C1–H2": 1.1, "C1–C3": 1.49, "C3–H4": 1.1, "C3–H6": 1.1}, "bader_charge_e": 0.11, "bader_charges_e": {"C1": -0.12, "H2": 0.08, "C3": -0.07, "H4": 0.07, "H5": 0.09, "H6": 0.07}, "work_function_eV": {"clean": 5.95, "with_it": 5.3}, "d_band_centre_of_the_bonded_atoms_when_clean_eV": -2.18, "largest_move_of_a_slab_atom_Å": 0.19, "wavenumbers_cm-1": "761i 155 213 234 404 474 583 707 801 994 1091 1099 1143 1378 2089 2929 2947 3013", "structure_Å": "C1 0.00 0.00 1.60; H2 0.49 -0.67 2.34; C3 -0.81 1.10 2.19; H4 -1.63 0.72 2.82; H5 -1.81 2.13 1.65; H6 -0.21 1.85 2.72; Pt(s) 1.28 0.59 0.13; Pt(s) -0.95 -1.07 0.14; Pt(s) -1.37 1.83 0.14"}}, "run_times": ["a search for a fragment's poses with the learned potential PET-MAD (82 atoms): 253 s on 16 vCPUs (Intel Xeon).", "a search for a step's saddles with the learned potential PET-MAD (82 atoms): 618 s on 16 vCPUs (AMD EPYC).", "rev-vdW-DF2 search for a saddle and its ends in our DFT code, with the learned potential PET-MAD choosing the steps (82 atoms): 831 s on 16 vCPUs (AMD EPYC).", "rev-vdW-DF2 relaxation of a slab in our DFT code (76 atoms): 85 s on 16 vCPUs (Intel Xeon).", "rev-vdW-DF2 single point on a slab in our DFT code, with a search for lower electronic states, 3 runs (76 to 82 atoms): 26 to 842 s each on 16 vCPUs (AMD EPYC, Intel Xeon).", "r²SCAN+rVV10 single point on a slab in our DFT code, with a search for lower electronic states, 2 runs (76 to 82 atoms): 201 to 309 s each on 16 vCPUs (AMD EPYC).", "optB88-vdW single point on a slab in our DFT code, with a search for lower electronic states, 2 runs (76 to 82 atoms): 106 to 186 s each on 16 vCPUs (AMD EPYC, Intel Xeon).", "RPBE single point on a slab in our DFT code, with a search for lower electronic states, 2 runs (76 to 82 atoms): 88 to 159 s each on 16 vCPUs (Intel Xeon).", "searches for saddles and their ends with a learned potential, and not DFT (82 atoms): 14 s on one shared H100.", "rev-vdW-DF2 force constants of an adsorbate by finite differences in our DFT code (82 atoms): 1,036 s on 16 vCPUs (AMD EPYC)."]}